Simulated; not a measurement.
{"formula": "Ba3BiZr2O9", "space_group": "P-3m1", "property": "band gap", "method": {"name": "HSE06, without phonons or spin–orbit coupling", "program": "dft", "known_error": "We have no test on such magnets, and in our tests on 44 magnetic insulators of 3d metals HSE06 missed the measured gap by 0.7 eV on average."}, "notes": ["The least direct gap is taken within one spin.", "Spin–orbit coupling, which is left out, may narrow or close this gap.", "In our tests on 266 insulators with bismuth, it took 0.45 eV off the gap in the median, and up to 1.7.", "HSE06's band edges were sought on its k-mesh, at points where the ground state's bands lie at or near their edges, and where its own levels pointed to a narrower gap. So a place that symmetry doesn't fix is usually taken from those bands, and is only rough.", "HSE06 with spin–orbit coupling isn't set up here for magnets.", "Coordinates of k are in the reciprocal axes of the conventional cell.", "The remaining notes are on the crystal's structure and ground state.", "Without a U, r²SCAN can turn an insulating oxide or halide with moments into a metal.", "r²SCAN can give a metal moments that are too large, or that the real one lacks, and can choose the wrong order."], "caution": "The crystal's structure or ground state is in some doubt; see the notes after the results.", "structure": {"cell": {"a": 6.028, "c": 7.392}, "sites": [["Ba", "1a", 0, 0, 0], ["Ba", "2d", "1/3", "2/3", 0.3347], ["Bi", "1b", 0, 0, 0.5], ["Zr", "2d", "1/3", "2/3", 0.8399], ["O", "3e", 0.5, 0, 0], ["O", "6i", 0.1718, 0.8282, 0.6746]], "relaxed_in": "r²SCAN", "starting_structure": "a calculated one from the Alexandria database"}, "values": {"band_gap_eV": 0.69, "gap_type": "between opposite spins", "valence_top_at": "A", "conduction_bottom_at": "K", "least_direct_gap_eV": 2.98, "least_direct_gap_at": "near k = (0.38, 0.23, 0)", "band_gap_with_spin_orbit_eV": null, "sizes_of_the_largest_moments_within_atomic_spheres_μB": {"Bi": 0.15, "O": 0.12}}, "ground_state": {"method": "r²SCAN", "program": "dft", "energy_above_hull_meV_per_atom": 50, "band_gap_eV": 0.0, "band_gap_with_spin_orbit_eV": 0.0, "magnetic_order": "ferromagnetic", "kind_of_order_is_decided_in_this_method": false}, "notes_on_the_results": {"notes": ["The valence top is in the majority spin, and the conduction bottom in the other.", "The structure was relaxed as a metal's, since r²SCAN leaves it no gap.", "The remaining notes are on the crystal's structure and ground state.", "The magnetic order is undecided, since a rougher run with opposed spins, which are slight within the atomic spheres, ended near or below parallel spins and wasn't followed up.", "By the formula's charges, its Bi has a partly filled s shell, so in the real crystal those ions may split into two valences, and have no moments. In our tests the lowest forms of BaBiO₃, SrBiO₃ and BiO₂ had two Bi sites and no moments."]}, "run_times": {"this_property": ["HSE06 single point with band energies, 3 runs (15 atoms, 100 k-points, spin-polarised): from 85 s (bands at 10 k-points) to 1.8 min (bands at 11 k-points) on 16 vCPUs (AMD EPYC), summing to 4.6 min."]}}